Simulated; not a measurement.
{"formula": "SrMg2Au3", "space_group": "Cmcm", "property": "Mössbauer parameters", "of": {"nucleus": "197Au"}, "method": {"name": "r²SCAN", "program": "dft", "known_error": "Those of linear gold(I) were 11 to 38% too small, and those of square-planar gold(III) up to 1.9 mm/s off, most of all where the measured one is near zero."}, "notes": ["Spin–orbit coupling is left out, which can move the gradients at and beside Au. In our tests it moved some heavy elements' by next to nothing, and Bi's in Bi₂Se₃ by over half.", "The line was fitted to shifts from −1.47 to +2.45 mm/s, so one outside that range may be further off."], "values": {"sites": {"Au1": {"isomer_shift_mm_per_s": null, "quadrupole_splitting_mm_per_s": -1.43, "Vzz_1e21_V_per_m2": -12.9, "asymmetry": 0.54, "Vzz_axis": "along a"}, "Au2": {"isomer_shift_mm_per_s": null, "quadrupole_splitting_mm_per_s": -2.44, "Vzz_1e21_V_per_m2": -22.8, "asymmetry": 0.27, "Vzz_axis": "at 36° to its shortest bond (to Mg)"}}}, "structure": {"cell": {"a": 11.224, "b": 8.264, "c": 5.897}, "sites": [["Sr", "4c", 0, 0.1715, 0.25], ["Mg", "8e", 0.2955, 0, 0], ["Au", "4c", 0, 0.5557, 0.25], ["Au", "8g", 0.1615, 0.8048, 0.25]], "relaxed_in": "r²SCAN", "starting_structure": "a calculated one from the Alexandria database"}, "ground_state": {"method": "r²SCAN", "program": "dft", "energy_above_hull_meV_per_atom": 60, "magnetic_order": "none"}, "notes_on_the_results": {"notes": ["The parameters are for atoms at rest. Velocities are for the γ ray of 77.3 keV. The splitting has the sign of eQVzz, for the ground level's tabulated quadrupole moment Q of +547 mb (Stone, IAEA, INDC(NDS)-0833, 2021). A site's number counts its element's sites in the structure's order.", "At Au1 the isomer shift comes out as +4.54 mm/s.", "At Au2 the isomer shift comes out as +5.74 mm/s.", "By Löwdin's projections in the DFT code, Au1's d orbitals hold 9.78 electrons, and dxy + dx²−y² − (dxz + dyz)/2 − dz² is +0.01, with z along the axis of Vzz; Au2's d orbitals hold 9.81 electrons, and dxy + dx²−y² − (dxz + dyz)/2 − dz² is +0.02, with z along the axis of Vzz. These counts move charge from anions to cations, so they compare only between sites with like neighbours, and to about 0.03 electron. A positive imbalance makes Vzz more positive, but uneven p orbitals, which aren't counted, often outweigh it.", "The isomer shift is against a source in Pt, from the density at the nucleus by a straight line that is fitted to the measured shifts of 12 sites. It misses those by nearly a fifth of their range, so the shift isn't given as a value."]}, "run_times": {"this_property": ["r²SCAN single point with electric field gradients (12 atoms, 672 k-points): 65 s on 4 vCPUs (Intel Xeon).", "r²SCAN single point with electric field gradients on a coarser k-mesh as a check (12 atoms, 336 k-points): 22 s on 4 vCPUs (Intel Xeon).", "r²SCAN single point (12 atoms, 336 k-points): 11 s on 16 vCPUs (Intel Xeon).", "Together these used 8.7 vCPU-minutes."]}}